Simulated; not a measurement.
{"formula": "TiMo6", "space_group": "R-3m", "property": "electric field gradients and quadrupole couplings", "method": {"name": "r²SCAN", "program": "dft", "known_error": "In our tests on 74 crystals, 83 quadrupole couplings of various elements lay typically 10% from the measured ones, and within 25% four times in five, though small ones can be far off."}, "caution": "Some of these results are doubtful; see the notes after them.", "values": {"sites": null}, "structure": {"cell": {"a": 4.447, "c": 19.139}, "sites": [["Ti", "3a", 0, 0, 0], ["Mo", "6c", 0, 0, 0.1445], ["Mo", "6c", 0, 0, 0.2844], ["Mo", "6c", 0, 0, 0.4269]], "relaxed_in": "r²SCAN", "starting_structure": "a guess, made by putting other elements into another crystal's structure, and relaxing or resizing it with learned potentials"}, "ground_state": {"method": "r²SCAN", "program": "dft", "energy_above_hull_meV_per_atom": 2, "magnetic_order": "none"}, "notes_on_the_results": {"notes": ["The gradients are for atoms at rest. Vzz is the tensor's principal value of largest size, in 10²¹ V/m², and η its asymmetry. C_Q is the size of eQVzz/h, for ⁴⁹Ti, which has spin 7/2 and Q = +247 mb (Stone, IAEA, INDC(NDS)-0833, 2021). A site's number counts its element's sites in the structure's order. None is given as a value, since a gradient at Ti didn't settle.", "The gradient at Ti didn't settle, since its Vzz of about +0.10 changes by 0.06 on a coarser mesh of k-points.", "Vzz at other sites: Mo1 +1.34, Mo2 −1.42, Mo3 −0.02. Vzz at Mo3 is unsure, since it changes much with the k-points.", "At another element's site that isn't called unsure, a coarser mesh of k-points may change the gradient by up to a quarter, or by 0.04 × 10²¹ V/m² where it is small."]}, "run_times": {"this_property": ["r²SCAN single point with electric field gradients (7 atoms, 4,000 k-points): 10 s on 16 vCPUs (AMD EPYC).", "r²SCAN single point with electric field gradients (7 atoms, 1,568 k-points): 15 s on 4 vCPUs (AMD EPYC).", "Together these used 3.7 vCPU-minutes."]}}